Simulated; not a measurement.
{"formula": "Ba2SrIrO6", "space_group": "C2/m", "property": "quasiparticle band gap", "method": {"name": "G₀W₀ from r²SCAN, without phonons or spin–orbit coupling", "program": "VASP 6.6.1", "known_error": "We have no test on such magnets, and in our tests on 16 magnetic insulators of 3d metals, G₀W₀ from r²SCAN missed the measured gap, mostly an optical one, by 0.35 eV on average and by 1.1 at worst, and was usually too narrow."}, "notes": ["Whether the gap is direct is judged in the zone of the magnetic cell, which is twice as large as the crystal's primitive cell and folds its bands.", "Spin–orbit coupling on Ir could move the gap by tenths of an eV or more, either way.", "VASP gives the quasiparticle levels, in the ground state's magnetic order, and our own scripts extrapolate them in k-points and basis and interpolate them between k-points.", "The remaining notes are on the crystal's structure and ground state.", "The magnetic orders were compared without spin–orbit coupling, which is strong on Ir, and can change which is lowest.", "r²SCAN can choose the wrong magnetic order, or give one to a crystal that really has none."], "values": {"band_gap_eV": 1.74, "gap_type": "indirect, but nearly direct", "least_direct_gap_eV": 1.82, "numerical_error_eV": 0.16, "band_gap_with_spin_orbit_eV": null, "band_gap_in_r²SCAN_eV": 0.74, "quasiparticle_weight_at_valence_top": 0.7, "quasiparticle_weight_at_conduction_bottom": 0.72}, "structure": {"cell": {"a": 10.417, "b": 6.01, "c": 6.116, "beta": 125.07}, "sites": [["Ba", "4i", 0.247, 0, 0.7421], ["Sr", "2a", 0, 0, 0], ["Ir", "2d", 0, 0.5, 0.5], ["O", "4i", 0.2787, 0, 0.2177], ["O", "8j", 0.0336, 0.2737, 0.3139]], "relaxed_in": "r²SCAN", "starting_structure": "a measured one from the Crystallography Open Database"}, "ground_state": {"method": "r²SCAN", "program": "our DFT code", "energy_above_hull_meV_per_atom": 0, "band_gap_eV": 0.74, "band_gap_with_spin_orbit_eV": 0.65, "magnetic_order": "antiferromagnetic"}, "notes_on_the_results": {"notes": ["By their charge within the atoms' spheres, the states at the top are 44% O p and 38% Ir d, and those at the bottom 50% Ir d and 22% O p. In these runs r²SCAN's own gap is 0.74 eV. The electrons' permittivity ε∞, in the RPA on r²SCAN's orbitals, is 5.1 on the finest mesh, and 5.3 on the one before. The quasiparticles' weights Z are 0.70 at the top and 0.72 at the bottom.", "Convergence: meshes of 2, 8 and 12 k-points, with the screening and the empty bands cut off at 100 eV, put the two edge states 1.76 eV apart. Extrapolating the mesh changes that by −0.01 eV, and extrapolating the basis by −0.01 eV. These steps are numerical, and only their sum is G₀W₀'s gap. The basis's effect was found on a coarse mesh, in the chemical cell with parallel spins, with cutoffs of up to 360 eV, and carried to these states by a fit on their orbitals. The gap's numerical error is about ±0.16 eV, mostly from the basis.", "With spin–orbit coupling and the spins along c, the gap is 1.56 eV. The shifts are those of like states in self-consistent r²SCAN+U, at the edges' k-points and others near them in energy. That run has a U of 4 eV, starts from the collinear filling of the d orbitals, and tries no other. These values with the coupling are unsure, since on Ir the coupling may be strong enough to reorder a shell or to bring another level to the gap, which such shifts would miss.", "The remaining notes are on the crystal's structure and ground state.", "The crystal's relaxation began in space group R-3m with 10 atoms in the primitive cell, and didn't keep that symmetry."]}, "run_times": {"this_property": ["Our DFT code, r²SCAN single point with band energies (20 atoms, 108 k-points, bands at 4 k-points, spin-polarised): 14 s on 16 vCPUs (AMD EPYC)."]}}